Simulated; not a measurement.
{"formula": "AgAuF4", "space_group": "I4/mcm", "property": "surface energy and band edges", "of": {"face": "(1 0 0)", "termination": "2 F, with AgAu at 0.98 Å beneath it as cut"}, "method": {"name": "r²SCAN on a slab, with HSE06 for the band edges that are marked so", "program": "dft", "known_error": "In our tests on ten faces, ionisation energies were on average 0.4 eV off in HSE06 and 0.8 in r²SCAN, and up to 1.1 and 1.7 too low (MgO), and seven faces' affinities 0.3 and 0.4 eV off on average, and up to 0.9 and 1.2; the surface energy is untested."}, "notes": ["The cut breaks 13.0 Ag–F (2.50 Å) bonds per nm², for the two new faces together.", "The slab is bare and stoichiometric. A learned potential (PET-OMat) chose its cut and starting positions, from which r²SCAN relaxed it, with its middle held. A reconstruction may have been missed.", "The values leave out spin–orbit coupling.", "The remaining notes are on the crystal's structure and ground state.", "r²SCAN puts Cu's and Ag's filled d levels too high, so such a compound's gap is typically 1 to 2 eV too narrow, and can close."], "structure": {"cell": {"a": 5.731, "c": 10.746}, "sites": [["Ag", "4a", 0, 0, 0.25], ["Au", "4d", 0, 0.5, 0], ["F", "16l", 0.1709, 0.6709, 0.1277]], "relaxed_in": "r²SCAN", "starting_structure": "a measured one from the Crystallography Open Database", "slab": {"atoms": 72, "thickness_A": 17.2, "surface_cell": {"a": 5.73, "b": 10.75, "gamma": 90.0}}}, "values": {"surface_energy_J_per_m2": 0.25, "ionisation_energy_eV": 7.24, "electron_affinity_eV": 5.97, "ionisation_energy_hse06_eV": 8.2, "electron_affinity_hse06_eV": 5.53, "gap_at_face_eV": 1.28, "tensile_surface_stress_averaged_over_directions_N_per_m": 0.2, "outer_atoms_move_out_from_slab_middle_A": {"F": -0.08}}, "ground_state": {"method": "r²SCAN", "program": "dft", "energy_above_hull_meV_per_atom": 0, "magnetic_order": "none"}, "run_times": {"this_property": ["The learned potential PET-OMat, first guess at the structure, which DFT may not use (12 atoms): 14 s on 4 vCPUs (AMD EPYC).", "The learned potential PET-OMat, screening and relaxations of candidate slabs, 3 runs (at most 128 atoms): from 65 s (1 face) to 6.2 min (12 faces) on 16 vCPUs (Intel Xeon), summing to 8.9 min.", "r²SCAN relaxation in a fixed cell, 7 runs (cell with vacuum): from 9 s (24 atoms, 9 k-points, 7 steps) to 50 s (72 atoms, 6 k-points, 4 steps) on 16 vCPUs (AMD EPYC), summing to 2.9 min.", "r²SCAN relaxation in a fixed cell (24 atoms, 9 k-points, cell with vacuum, 4 steps): 34 s on 4 vCPUs (AMD EPYC).", "r²SCAN single point, 12 runs: from 14 s (12 atoms, 80 k-points) to 1.7 min (48 atoms, 8 k-points, cell with vacuum) on 4 vCPUs (AMD EPYC), summing to 7.7 min.", "r²SCAN single point, 3 runs (cell with vacuum): from 18 s (48 atoms, 9 k-points) to 33 s (72 atoms, 8 k-points) on 16 vCPUs (AMD EPYC), summing to 77 s.", "r²SCAN single point with band energies, 4 runs (cell with vacuum): from 23 s (36 atoms, 16 k-points, bands at 20 k-points) to 78 s (72 atoms, 8 k-points, bands at 18 k-points) on 16 vCPUs (AMD EPYC), summing to 3.1 min.", "r²SCAN single point with band energies, 2 runs (12 atoms, bands at 1 k-point): 8 s (5×5×5 k-mesh) and 10 s (75 k-points) on 4 vCPUs (AMD EPYC).", "HSE06 single point with band energies (12 atoms, 5×5×5 k-mesh, bands at 1 k-point): 42 s on 16 vCPUs (AMD EPYC).", "HSE06 single point, 4 runs (cell with vacuum): from 90 s (24 atoms, 9 k-points) to 19 min (48 atoms, 6 k-points) on 16 vCPUs (AMD EPYC), summing to 35 min.", "Together these used 15 vCPU-hours.", "These runs were for 4 cuts of its faces together."]}}